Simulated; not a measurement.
{"formula": "Ba2YTaO6", "space_group": "Fm-3m", "property": "relaxed structure and ground state", "method": {"name": "r²SCAN+rVV10", "program": "dft", "spin_orbit_shift_from": {"band gap": "r²SCAN+rVV10+SOC", "formation energy": "r²SCAN+rVV10+SOC"}, "in_general": "The crystal is relaxed with density functional theory in a plane-wave PAW code, using r²SCAN+rVV10, with spin. That is r²SCAN, a meta-GGA functional, with the nonlocal rVV10 term for dispersion forces. DFT starts from a learned potential's guess (PET-MAD or PET-OMat) where that lies near the starting structure, and from the starting structure too where the guess goes far. A few collinear magnetic orders are tried wherever a moment survives, and the relaxation keeps the starting symmetry unless such an order lowers it. All this is at 0 K, for perfectly ordered crystals, without zero-point energy, spin–orbit coupling or a Hubbard U."}, "structure": {"cell": {"a": 8.433}, "sites": [["Ba", "8c", 0.25, 0.25, 0.25], ["Y", "4a", 0, 0, 0], ["Ta", "4b", 0.5, 0.5, 0.5], ["O", "24e", 0.2641, 0, 0]], "relaxed_in": "r²SCAN+rVV10", "starting_structure": "a calculated one from the Materials Project", "before_relaxation": {"space_group": "Fm-3m", "cell": {"a": 8.545}, "sites": [["Ba", "8c", 0.25, 0.25, 0.25], ["Y", "4a", 0, 0, 0], ["Ta", "4b", 0.5, 0.5, 0.5], ["O", "24e", 0.2644, 0, 0]]}}, "values": {"volume_Å3_per_atom": 14.99, "density_g_per_cm3": 7.09, "formation_energy_eV_per_atom": -3.544, "cohesive_energy_eV_per_atom": 6.97, "band_gap_eV": 4.01, "least_direct_gap_eV": 4.01, "formation_energy_with_spin_orbit_eV_per_atom": -3.542, "band_gap_with_spin_orbit_eV": 3.93, "magnetic_order": "none"}, "notes_on_the_results": {"notes": ["Relaxed Ba₂YTaO₆: space group Fm-3m, 10 atoms in the primitive cell, 14.99 Å³ per atom, 7.09 g/cm³", "Neighbours: Ba has 12 O at 2.98 Å [BaO₁₂ cuboctahedron]. Y has 6 O at 2.23 Å [YO₆ octahedron]. Ta has 6 O at 1.99 Å [TaO₆ octahedron]. O has 1 Ta at 1.99 Å, 1 Y at 2.23 Å and 4 Ba at 2.98 Å. The shortest Ba–Y distance is 3.65 Å and Ba–Ta 3.65 Å.", "Formation energy: −3.544 eV per atom, from bcc Ba (space group Im-3m), hcp Y (space group P6_3/mmc, ferromagnetic in r²SCAN+rVV10, unlike the real metal; the moments lower it by about 40 meV per atom), bcc Ta (space group Im-3m) and O₂ molecules.", "Magnetism: no moments survive from a start with parallel spins.", "Band gap (r²SCAN+rVV10): 4.01 eV, direct, at Γ.", "Band gap in r²SCAN+rVV10, with spin–orbit coupling: 3.93 eV, against 4.01 eV without it. With it the gap is direct, or nearly so.", "In r²SCAN+rVV10 the coupling raises the formation energy by 0.002 eV per atom, to −3.542."]}, "run_times": {"this_calculation": ["The learned potential PET-MAD, first guess at the structure, which DFT may not use (10 atoms): 11 s on 4 vCPUs (Intel Xeon).", "r²SCAN+rVV10 single point, 3 runs (10 atoms): from 6 s (4×4×4 k-mesh, spin-polarised) to 6 s (4×4×4 k-mesh) on 4 vCPUs (Intel Xeon), summing to 18 s.", "r²SCAN+rVV10 relaxation (10 atoms, 4×4×4 k-mesh, 5 steps): 8 s on 4 vCPUs (Intel Xeon).", "r²SCAN+rVV10 single point with band energies, 2 runs (10 atoms, 4×4×4 k-mesh): 5 s (bands at 2 k-points) and 7 s (bands at 32 k-points) on 4 vCPUs (Intel Xeon).", "r²SCAN+rVV10+SOC single point with band energies (10 atoms, 4×4×4 k-mesh, bands at 6 k-points): 10 s on 4 vCPUs (Intel Xeon).", "Together these used 3.9 vCPU-minutes."]}}